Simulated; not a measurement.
{"formula": "K2CeThTe4", "space_group": "P2/m", "property": "magnetic ground state among collinear orders", "method": {"name": "r²SCAN+rVV10", "program": "dft", "known_error": "On compounds of Ce, Yb and the actinides in our tests, it told rightly whether a magnet has a net moment or is an antiferromagnet in 29 of 41, and gave moments to 30 of 43 that have no magnetic order. Its competing phases and elements may have used any of our builds. Put on one zero, their energies agreed within 0.13 meV per atom in nine of ten, but about one magnetic run in fifty ended in another state."}, "notes": ["The moments are spins alone, and a site's is that within a sphere whose radius is about 0.4 of its atom's shortest bond.", "The values with spin–orbit coupling rest on a further run, with no atom moved and the spins started along c. All the others leave it out. A small change in Ce's spin doesn't show that the coupling matters little.", "r²SCAN leaves the 4f electron of trivalent Ce at the Fermi level, which can make an insulator a metal. A partly filled 4f shell has several states in r²SCAN, and a calculation can end in one that is up to 0.1 eV per atom above the lowest.", "r²SCAN+rVV10 can give a metal moments that are too large, or that the real one lacks, and can choose the wrong order.", "The moment on Ce is the spin alone, without the orbital moment, which opposes the spin and is usually larger."], "caution": "Some of these results are doubtful; see the notes after them.", "values": {"magnetic_order": "antiferromagnetic", "kind_of_order_is_decided_in_this_method": false, "net_moment_μB_per_formula_unit": 0.0, "site_moments_μB": {"Ce": [1.18, -1.18], "Th": [0.14, -0.14]}, "with_spin_orbit": {"sizes_of_spin_moments_μB": {"Ce": 1.18, "Th": 0.16}}, "without_it_on_the_same_k_points": {"sizes_of_spin_moments_μB": {"Ce": 1.19, "Th": 0.17}}, "list_of_orders": [{"order": "the ground state's order (spins opposed in none of the Ce–Ce pairs at 4.55 Å, none at 7.92 Å and all at 8.58 Å)", "energy_meV_per_magnetic_atom": -2.2}, {"order": "parallel spins", "energy_meV_per_magnetic_atom": 0}, {"order": "spins opposed in half of the Ce–Ce pairs at 4.55 Å, all at 7.92 Å and all at 8.58 Å", "energy_meV_per_magnetic_atom": 3.1}, {"order": "spins opposed in all of the Ce–Ce pairs at 4.55 Å, all at 7.92 Å and none at 8.58 Å", "energy_meV_per_magnetic_atom": 4.4}]}, "structure": {"cell": {"a": 7.923, "b": 4.551, "c": 8.576, "beta": 107.74}, "sites": [["K", "1a", 0, 0, 0], ["K", "1e", 0.5, 0.5, 0], ["Ce", "1f", 0, 0.5, 0.5], ["Th", "1g", 0.5, 0, 0.5], ["Te", "2m", 0.2464, 0, 0.7222], ["Te", "2n", 0.2638, 0.5, 0.2781]], "relaxed_in": "r²SCAN+rVV10", "starting_structure": "a calculated one from the Alexandria database"}, "ground_state": {"method": "r²SCAN+rVV10", "program": "dft", "energy_above_hull_meV_per_atom": 25}, "notes_on_the_results": {"notes": ["By their coarse meshes of k-points, the list's energies can be several meV off.", "The magnetic order is undecided, since the lowest states are too close to rank with confidence. One of them has a net moment of 1.6 μB per formula unit, and the values are for another. Spins are parallel out to 7.92 Å, and opposed in all of the Ce–Ce pairs at 8.58 Å and in none at 9.10 Å. The spins form alternating (001) layers, 8.2 Å apart.", "This is the lowest state found from ten collinear starts. The list's distances and energies, per Ce, are from rougher runs with fewer k-points, on the structure relaxed from parallel spins. With the full k-points, and relaxed only where that promised a gain, this state lies 2.8 meV per Ce below parallel spins. Relaxing this order promised next to no gain, so its structure is the one to which the parallel start relaxed. The list leaves out further states, from +8.6 up."]}}